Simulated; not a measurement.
{"formula": "MnNiAl2", "space_group": "P4/mmm", "property": "Bader charges", "method": {"name": "r²SCAN, with Bader's analysis of the density", "program": "our DFT code", "known_error": "In our tests on over 100 crystals, our DFT code's and VASP's mean charges of an element differed by 0.01 e in the median, and by about 0.3 e at most, in perchlorates, where our DFT code's match a calculation with all the electrons."}, "notes": ["A Bader charge is not an oxidation state: in a salt it's usually smaller, and in an alloy it also counts how the atoms share the space.", "Our own script averages the atoms' charges, and gives any maximum of the density on a bond between two like atoms of a non-metal or metalloid to those atoms.", "Electrons between the atoms, as in an electride, count as an atom's unless the density has a maximum there.", "The remaining notes are on the crystal's structure and ground state.", "r²SCAN can give a metal moments that are too large, or that the real one lacks, and can choose the wrong order."], "values": {"mean_charges_e": {"Mn": -0.58, "Ni": -1.99, "Al": 1.28}, "mean_basin_volumes_Å3": {"Mn": 15.7, "Ni": 18.3, "Al": 8.4}}, "structure": {"cell": {"a": 2.796, "c": 6.497}, "sites": [["Mn", "1a", 0, 0, 0], ["Ni", "1b", 0, 0, 0.5], ["Al", "2h", 0.5, 0.5, 0.2702]], "relaxed_in": "r²SCAN", "starting_structure": "a calculated one from the Materials Project"}, "ground_state": {"method": "r²SCAN", "program": "our DFT code", "energy_above_hull_meV_per_atom": 9, "magnetic_order": "ferromagnetic"}, "run_times": {"this_property": ["Our DFT code, r²SCAN single point with Bader charges (4 atoms, 4,332 k-points, spin-polarised): 65 s on 4 vCPUs (AMD EPYC)."]}}